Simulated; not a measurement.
{"formula": "AuGe(PO4)2", "space_group": "C2/m", "property": "electric field gradients and quadrupole couplings", "method": {"name": "r²SCAN", "program": "dft", "known_error": "These runs use the DFT code's usual PAW data, as the ground state did."}, "notes": ["The gradients are for atoms at rest. Vzz is the tensor's principal value of largest size. A coupling is the size of eQVzz/h, for the isotope's tabulated quadrupole moment Q (Stone, IAEA, INDC(NDS)-0833, 2021). A site's number counts its element's sites in the structure's order.", "Spin–orbit coupling is left out, which can move the gradients at and beside Au. In our tests it moved some heavy elements' by next to nothing, and Bi's in Bi₂Se₃ by over half.", "The gradients are those of the magnetic state, whose order, uneven filling of the orbitals or slight distortion can give a site a gradient or an asymmetry that the structure's symmetry forbids. Where it makes a site's atoms differ, the largest is given. An NQR line leaves out the hyperfine field of that order, which would split it.", "The remaining notes are on the crystal's structure and ground state.", "r²SCAN can choose the wrong magnetic order, or give one to a crystal that really has none."], "caution": "The crystal's structure or ground state is in some doubt; see the notes after the results.", "structure": {"cell": {"a": 7.953, "b": 5.13, "c": 7.109, "beta": 95.68}, "sites": [["Au", "2a", 0, 0, 0], ["Ge", "2c", 0, 0, 0.5], ["P", "4i", 0.3362, 0, 0.2901], ["O", "4i", 0.2218, 0, 0.4493], ["O", "4i", 0.2486, 0, 0.0906], ["O", "8j", 0.0478, 0.2553, 0.6898]], "relaxed_in": "r²SCAN", "starting_structure": "a calculated one from the Alexandria database"}, "values": {"sites": {"Au": {"Vzz_1e21_V_per_m2": 14.2, "asymmetry": 0.19, "Vzz_axis": "at 89° to its shortest bond (to O)", "isotope": "197Au", "quadrupole_coupling_size_MHz": 187, "highest_NQR_line_MHz": 94.3}, "Ge": {"Vzz_1e21_V_per_m2": -2.97, "asymmetry": 0.77, "isotope": "73Ge", "quadrupole_coupling_size_MHz": 14.1, "highest_NQR_line_MHz": 2.23}, "P": {"Vzz_1e21_V_per_m2": -1.88, "asymmetry": 0.21}, "O1": {"Vzz_1e21_V_per_m2": 12.9, "asymmetry": 0.38, "isotope": "17O", "quadrupole_coupling_size_MHz": 8.0, "highest_NQR_line_MHz": 2.34}, "O2": {"Vzz_1e21_V_per_m2": 11.8, "asymmetry": 0.72, "isotope": "17O", "quadrupole_coupling_size_MHz": 7.33, "highest_NQR_line_MHz": 2.03}, "O3": {"Vzz_1e21_V_per_m2": 11.1, "asymmetry": 0.72, "isotope": "17O", "quadrupole_coupling_size_MHz": 6.89, "highest_NQR_line_MHz": 1.91}}}, "ground_state": {"method": "r²SCAN", "program": "dft", "energy_above_hull_meV_per_atom": 82, "magnetic_order": "antiferromagnetic"}, "notes_on_the_results": {"notes": ["By Löwdin's projections in the DFT code, Au's d orbitals hold 9.28 electrons, and dxy + dx²−y² − (dxz + dyz)/2 − dz² is −0.15, with z along the axis of Vzz. These counts move charge from anions to cations, so they compare only between sites with like neighbours, and to about 0.03 electron. A positive imbalance makes Vzz more positive, but uneven p orbitals, which aren't counted, often outweigh it.", "The gradient at Au is less sure than the known error says. Those of linear gold(I) were 11 to 38% too small, and those of square-planar gold(III) up to 1.9 mm/s off, most of all where the measured one is near zero.", "The remaining notes are on the crystal's structure and ground state.", "Without a U, the gap in r²SCAN of a compound with moments on an open d shell can be several times too narrow."]}, "run_times": {"this_property": ["r²SCAN single point with electric field gradients (24 atoms, 144 k-points, spin-polarised): 54 s on 16 vCPUs (Intel Xeon).", "r²SCAN single point (24 atoms, 144 k-points, spin-polarised): 38 s on 16 vCPUs (AMD EPYC).", "Together these used 25 vCPU-minutes."]}}